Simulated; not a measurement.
{"formula": "CuIr2S4", "space_group": "Fd-3m", "property": "Bader charges", "method": {"name": "r²SCAN, with Bader's analysis of the density", "program": "our DFT code", "known_error": "In our tests on over 100 crystals, our DFT code's and VASP's mean charges of an element differed by 0.01 e in the median, and by about 0.3 e at most, in perchlorates, where our DFT code's match a calculation with all the electrons."}, "notes": ["A Bader charge is not an oxidation state: in a salt it's usually smaller, and in an alloy it also counts how the atoms share the space.", "Our own script averages the atoms' charges, and gives any maximum of the density on a bond between two like atoms of a non-metal or metalloid to those atoms.", "Electrons between the atoms, as in an electride, count as an atom's unless the density has a maximum there.", "The values leave out spin–orbit coupling."], "structure": {"origin_choice": 2, "cell": {"a": 9.855}, "sites": [["Cu", "8a", 0.125, 0.125, 0.125], ["Ir", "16d", 0.5, 0.5, 0.5], ["S", "32e", 0.2599, 0.2599, 0.2599]], "relaxed_in": "r²SCAN", "starting_structure": "a measured one from the Crystallography Open Database"}, "values": {"mean_charges_e": {"Cu": 0.58, "Ir": 0.63, "S": -0.46}, "mean_basin_volumes_Å3": {"Cu": 14.4, "Ir": 15.2, "S": 18.7}}, "ground_state": {"method": "r²SCAN", "program": "our DFT code", "energy_above_hull_meV_per_atom": 0, "magnetic_order": "none"}, "run_times": {"this_property": ["Our DFT code, r²SCAN single point with Bader charges (14 atoms, 7×7×7 k-mesh): 14 s on 4 vCPUs (AMD EPYC)."]}}